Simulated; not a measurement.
{"formula": "Cs2MgSn3Se8", "space_group": "P2_12_12_1", "property": "relaxed structure and ground state", "method": {"name": "RPBE", "program": "dft", "in_general": "The crystal is relaxed with density functional theory in a plane-wave PAW code, using RPBE, a GGA functional, with spin. DFT starts from a learned potential's guess (PET-MAD or PET-OMat) where that lies near the starting structure, and from the starting structure too where the guess goes far. A few collinear magnetic orders are tried wherever a moment survives, and the relaxation keeps the starting symmetry unless such an order lowers it. All this is at 0 K, for perfectly ordered crystals, without zero-point energy, spin–orbit coupling, a Hubbard U or long-range dispersion forces."}, "structure": {"cell": {"a": 8.256, "b": 15.14, "c": 19.374}, "sites": [["Cs", "4a", 0.2164, 0.2161, 0.1646], ["Cs", "4a", 0.2267, 0.859, 0.0605], ["Mg", "4a", 0.0124, 1.0078, 0.3497], ["Sn", "4a", 0.0097, 0.4747, 0.6422], ["Sn", "4a", 0.2196, 0.4501, 0.9811], ["Sn", "4a", 0.2499, 0.4624, 0.3144], ["Se", "4a", 0.0063, 0.0769, 0.9681], ["Se", "4a", -0.0013, 0.0904, 0.7561], ["Se", "4a", 0.0196, 0.9153, 0.234], ["Se", "4a", 0.0165, 0.8919, 0.451], ["Se", "4a", 0.2345, 0.6178, 0.1471], ["Se", "4a", 0.2069, 0.6131, 0.9356], ["Se", "4a", 0.2437, 0.8791, 0.8568], ["Se", "4a", 0.2703, 0.6247, 0.3588]], "relaxed_in": "RPBE", "starting_structure": "a measured one from the Crystallography Open Database", "before_relaxation": {"space_group": "P2_12_12_1", "cell": {"a": 7.905, "b": 12.766, "c": 18.474}, "sites": [["Cs", "4a", 0.2457, 0.1827, 0.1551], ["Cs", "4a", 0.2492, 0.8699, 0.0535], ["Mg", "4a", 0.0204, 0.9972, 0.3473], ["Sn", "4a", 0.0065, 0.482, 0.6519], ["Sn", "4a", 0.2327, 0.4298, 0.9848], ["Sn", "4a", 0.2371, 0.4483, 0.3198], ["Se", "4a", 0.0085, 0.1151, 0.9523], ["Se", "4a", 0.0126, 0.1069, 0.7389], ["Se", "4a", 0.027, 0.8819, 0.2333], ["Se", "4a", 0.0344, 0.8746, 0.458], ["Se", "4a", 0.2313, 0.6232, 0.1569], ["Se", "4a", 0.2395, 0.6228, 0.9497], ["Se", "4a", 0.2435, 0.8651, 0.8513], ["Se", "4a", 0.2442, 0.6418, 0.3559]]}}, "values": {"volume_Å3_per_atom": 43.24, "density_g_per_cm3": 3.51, "formation_energy_eV_per_atom": -0.755, "band_gap_eV": 1.56, "least_direct_gap_eV": 1.56, "magnetic_order": "none"}, "measured": ["The calculation began from the structure of COD 4001811 (Morris et al., Chemistry of Materials, 2013, doi:10.1021/cm401817r)."], "notes_on_the_results": {"notes": ["Relaxed Cs₂MgSn₃Se₈: space group P2_12_12_1, 56 atoms in the primitive cell, 43.24 Å³ per atom, 3.51 g/cm³", "Neighbours: Cs1 has 8 Se at 3.98 to 4.71 Å [2 more Se at 4.97 to 5.02 Å]. Cs2 has 8 Se at 3.87 to 4.48 Å [1 more Se at 4.82 Å]. Mg has 4 Se (2 at 2.63, 1 at 2.64 and 1 at 2.65 Å) [MgSe₄ tetrahedron, angles 100 to 114°]. Sn1, Sn2 and Sn3 have 4 Se at 2.51 to 2.64 Å [SnSe₄ tetrahedron, angles 96 to 118°]. Se1 has 2 Sn at 2.60 and 2.64 Å (100° apart) and 3 Cs (1 at 4.17, 1 at 4.69 and 1 at 4.71 Å). Se2 and Se8 have 2 Sn at 2.59 to 2.64 Å (84 to 100° apart) and 2 Cs at 4.05 to 4.48 Å. Se3 and Se7 have 1 Sn at 2.52 to 2.54 Å, 1 Mg at 2.64 to 2.65 Å and 2 Cs at 3.87 to 4.09 Å. Se4 and Se5 have 1 Sn at 2.51 to 2.54 Å, 1 Mg at 2.63 Å and 1 Cs at 3.98 to 4.02 Å. Se6 has 2 Sn at 2.62 and 2.64 Å (83° apart) and 3 Cs (1 at 3.99, 1 at 4.31 and 1 at 4.44 Å). The shortest Sn–Sn distance is 3.50 Å and Mg–Sn 3.90 Å.", "DFT ends in this structure from a learned potential's guess, which lay near the starting structure.", "Formation energy: −0.755 eV per atom, from bcc Cs (space group Im-3m), hcp Mg (space group P6_3/mmc), grey Sn (space group Fd-3m) and trigonal Se (space group P3_121).", "Magnetism: no moments survive from a start with parallel spins.", "Band gap (RPBE): 1.56 eV, direct, at Γ. The valence bands are as high at the zone-boundary point k = (0, 0, 0.5), to within 0.01 eV. Here k is in the reciprocal axes of the conventional cell."]}, "run_times": {"this_calculation": ["The learned potential PET-MAD, first guess at the structure, which DFT may not use (56 atoms): 27 s on 4 vCPUs (AMD EPYC).", "RPBE single point (56 atoms, 6 k-points, spin-polarised): 56 s on 16 vCPUs (Intel Xeon).", "RPBE relaxation, 3 runs (56 atoms): from 42 s (4 k-points, 6 steps) to 2.0 min (6 k-points, 16 steps) on 16 vCPUs (AMD EPYC), summing to 4.0 min.", "RPBE single point with band energies, 2 runs (56 atoms, 4 k-points): 2.4 min (bands at 27 k-points) and 3.2 min (bands at 68 k-points) on 16 vCPUs.", "Together these used 2.8 vCPU-hours."]}}